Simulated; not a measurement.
{"material": "amorphous Al₀.₉Ti₀.₁O₁.₅₅ on monolayer WS₂", "family": "amorphous insulators on monolayer channels", "design": {"channel": "WS2", "host": "Al", "guest": "Ti", "share": 0.1, "nitrogen": 0}, "what": "one periodic stack of amorphous Al₀.₉Ti₀.₁O₁.₅₅ and monolayer WS₂, with two interfaces", "formula": "Al46Ti5W12H8O83S24", "method": "A stack is periodic, with one perfect trigonal prismatic sheet of 12 formula units between the two faces of a film of the insulator. The film was melted and quenched alone by the learned potential PET-MAD, with every mass set to 25 u, and four hydrogens on each face, which extra anions balance (two H₂O in an oxide). Restraints kept it within 21 Å, the anions apart, and each hydrogen on an anion near its face. That potential, with D3's dispersion, laid the sheet on the film and set the stack's height. Then r²SCAN+rVV10 relaxed its atoms for up to about eight steps at Γ, and r²SCAN at one other k-point lined up the sheet and the film's middle by the potentials at their atoms. The insulator's edges are medians over 6 cells of the glass alone, which PET-MAD quenched and r²SCAN relaxed. They are from PBE0 with 1/ε∞ of exact exchange, in one snapshot of PET-MAD's zero-point and 300 K vibrations. The sheet is cut from the 2H crystal, as r²SCAN+rVV10 relaxes that. Its edges are the free sheet's in HSE06, each moved as spin–orbit coupling moves r²SCAN's. The code is our DFT code, but for the crystal, the spin–orbit shifts and the glass's ε∞, which are VASP's.", "check_against_measurements": {"summary": "This method failed its check, against 20 barriers for holes by photoemission on MoS₂ and WS₂ of one or more layers. A change of insulator was 1.31 eV off (root mean square), where 0.5 was allowed and predicting no change gives 1.28. The values were 1.0 eV off, and the worst, one each of TiO₂ and ZnO, 2.5 eV. Three changes of channel on silica were 0.95 eV off, against 0.57. Six conduction edges by internal photoemission were from 0.4 eV too low to 1.4 eV too high. These figures are from before hydrogen was tethered to the anions in the melt. The channel's gap, which the barrier for electrons subtracts, is unchecked, as are the density, the permittivity and the bonds.", "properties": {}}, "caveats": ["The barriers rest on the dipoles of the film's faces, which the potential and the assumed amount of hydrogen set, and the standard errors leave that out. The potential feels no long-range field, and nothing keeps a film unpolarised. So a stack's barriers are for the film's middle, between faces whose own can differ by 2 eV. An insulator that is grown on a sheet may meet it quite differently, and its screening of the sheet's gap isn't included.", "A stack has a gap if r²SCAN gives it over 0.3 eV at its one k-point. The others are averaged in, and the mean is unsound if they are the majority.", "By our own rule, a cell is partly crystallised if its cations' strongest Bragg peak is over half a perfect crystal's. Glassy ones have 0.15 to 0.4 of it, and some lie between.", "The hybrid's gaps of these glasses can miss those of real films by about 2 eV either way. Silica's is 9.9 eV against a measured 8.9 (Afanas'ev and Stesmans, 2000).", "The quick quench leaves defects in some films, such as molecules of water, or silicon with under four anions."], "against_photoemission": "This very pair wasn't compared. In the check's Al₂O₃ on monolayer WS₂, the barrier for holes is 0.32 eV above one group's measured value. This design may miss by another amount.", "this_stack": {"electron_barrier_ev": 1.207, "hole_barrier_ev": 3.673, "r2scan_gap_at_one_k_point_ev": 1.493}, "mean_of_all_stacks": {"electron_barrier_ev": 1.7, "hole_barrier_ev": 3.183, "percent_with_a_gap": 100.0}, "partly_crystallised": false, "strongest_bragg_peak_of_the_cations": 0.244, "closest_pair_across_without_hydrogen": {"atoms": "S–O", "angstrom": 3.12}, "hydrogens_on_no_anion": 0, "oxygens_with_two_or_more_hydrogens": 0, "quench_ps": 14.1, "structure_from_learned_potential": {"lattice_angstrom": [[10.97, 0.0, 0.0], [-5.485, 9.5, 0.0], [0.0, 0.0, 27.325]], "sites_fractional": [["W", 0.1586, 0.6617, 0.0578], ["S", 0.8259, 0.3286, 0.0006], ["S", 0.8258, 0.3285, 0.1147], ["W", 0.3256, 0.9958, 0.0582], ["S", 0.9926, 0.6621, 0.0006], ["S", 0.9922, 0.6619, 0.1149], ["W", 0.1587, 0.1614, 0.0575], ["S", 0.8257, 0.8287, 0.0002], ["S", 0.8237, 0.8279, 0.1144], ["W", 0.3249, 0.4943, 0.0565], ["S", 0.9924, 0.1621, 0.0003], ["S", 0.9921, 0.162, 0.1145], ["W", 0.4923, 0.8287, 0.0573], ["S", 0.1589, 0.4964, 0.0], ["S", 0.1602, 0.4955, 0.1143], ["W", 0.4923, 0.3276, 0.0572], ["S", 0.159, 0.9947, 0.0007], ["S", 0.1582, 0.9955, 0.115], ["W", 0.6589, 0.6613, 0.0567], ["S", 0.3256, 0.3276, 1.0], ["S", 0.3259, 0.3294, 0.1141], ["W", 0.825, 0.9952, 0.0574], ["S", 0.4921, 0.6621, 0.9997], ["S", 0.491, 0.66, 0.113], ["W", 0.6587, 0.1613, 0.0575], ["S", 0.3245, 0.8294, 0.0016], ["S", 0.3262, 0.828, 0.115], ["W", 0.8254, 0.495, 0.0576], ["S", 0.4918, 0.1604, 0.0003], ["S", 0.493, 0.1625, 0.1149], ["W", 0.9919, 0.8285, 0.0577], ["S", 0.6591, 0.4946, 0.0], ["S", 0.6582, 0.4954, 0.1143], ["W", 0.9926, 0.3287, 0.0574], ["S", 0.6582, 0.9947, 0.0], ["S", 0.6581, 0.9944, 0.1146], ["O", 0.3506, 0.2114, 0.3229], ["O", 0.732, 0.1933, 0.6614], ["Ti", 0.0654, 0.8081, 0.4938], ["O", 0.6212, 0.8376, 0.5966], ["Al", 0.4349, 0.6, 0.4322], ["O", 0.4685, 0.5128, 0.7469], ["Al", 0.4179, 0.7355, 0.8472], ["Al", 0.2896, 0.3851, 0.6303], ["O", 0.8038, 0.4591, 0.3946], ["O", 0.4308, 0.1196, 0.5805], ["Al", 0.2359, 0.702, 0.419], ["O", 0.6185, 0.1495, 0.4014], ["O", 0.5652, 0.8973, 0.8348], ["Ti", 0.8107, 0.3153, 0.4277], ["Al", 0.1252, 0.3929, 0.4642], ["O", 0.6929, 0.5428, 0.4649], ["O", 0.6073, 0.7391, 0.4161], ["O", 0.6197, 0.6439, 0.6685], ["O", 0.7671, 0.3619, 0.7881], ["O", 0.3808, 0.0149, 0.348], ["O", 0.1363, 0.0454, 0.3922], ["O", 0.4329, 0.5268, 0.3746], ["O", 0.1712, 0.3535, 0.7967], ["O", 0.493, 0.2652, 0.7451], ["O", 0.5527, 0.774, 0.2138], ["Ti", 0.3217, 0.916, 0.6811], ["Al", 0.1829, 0.6806, 0.7565], ["O", 0.6995, 0.295, 0.4866], ["Al", 0.3186, 0.1952, 0.7233], ["Al", 0.0942, 0.7218, 0.6004], ["O", 0.4537, 0.6011, 0.8275], ["O", 0.6471, 0.0858, 0.7527], ["O", 0.6702, 0.0026, 0.4705], ["O", 0.1796, 0.7304, 0.4756], ["O", 0.6074, 0.9627, 0.3433], ["O", 0.3885, 0.502, 0.2744], ["O", 0.6069, 0.4859, 0.3282], ["Al", 0.412, 0.8691, 0.347], ["O", 0.8641, 0.0766, 0.7747], ["O", 0.9201, 0.6709, 0.5241], ["Ti", 0.3393, 0.0989, 0.5266], ["Al", 0.5788, 0.6644, 0.6088], ["Al", 0.5887, 0.2006, 0.7783], ["O", 0.0021, 0.6342, 0.7499], ["Al", 0.4972, 0.2091, 0.3588], ["O", 0.1965, 0.7232, 0.3593], ["Al", 0.0639, 0.4294, 0.6845], ["O", 0.1363, 0.3958, 0.6295], ["Al", 0.6434, 0.6384, 0.5051], ["O", 0.8031, 0.713, 0.3737], ["Ti", 0.3483, 0.3865, 0.3251], ["O", 0.8959, 0.7924, 0.7011], ["Al", 0.8195, 0.5391, 0.7682], ["O", 0.731, 0.5999, 0.8015], ["O", 0.1515, 0.6111, 0.5702], ["O", 0.1597, 0.3015, 0.3352], ["O", 0.3192, 0.0862, 0.6734], ["O", 0.9126, 0.567, 0.3053], ["O", 0.3565, 0.3368, 0.6787], ["O", 0.4432, 0.8089, 0.5196], ["Al", 0.6218, 0.6386, 0.3563], ["O", 0.8713, 0.2301, 0.3749], ["Al", 0.0107, 0.1895, 0.3689], ["O", 0.7514, 0.9723, 0.6789], ["O", 0.9342, 0.31, 0.5452], ["Al", 0.5246, 0.0051, 0.4441], ["Al", 0.8291, 0.6179, 0.4205], ["O", 0.9792, 0.4109, 0.4528], ["O", 0.395, 0.7663, 0.2935], ["O", 0.9833, 0.2663, 0.7142], ["Al", 0.4089, 0.2198, 0.6272], ["O", 0.7499, 0.5001, 0.7067], ["Al", 0.5698, 0.3466, 0.4655], ["O", 0.5342, 0.1449, 0.8368], ["Al", 0.5573, 0.4586, 0.6993], ["Al", 0.7503, 0.3659, 0.6537], ["Al", 0.62, 0.9093, 0.5366], ["O", 0.9033, 0.9522, 0.4339], ["O", 0.1373, 0.0143, 0.4978], ["O", 0.2707, 0.6538, 0.8051], ["Al", 0.68, 0.9584, 0.7867], ["Al", 0.3173, 0.5272, 0.7756], ["O", 0.4177, 0.0449, 0.4817], ["Al", 0.2292, 0.0332, 0.3413], ["Al", 0.729, 0.8899, 0.4493], ["O", 0.7776, 0.1034, 0.2833], ["Al", 0.3648, 0.4079, 0.5377], ["O", 0.2053, 0.5453, 0.7231], ["O", 0.6739, 0.0758, 0.5679], ["O", 0.4623, 0.5455, 0.4905], ["O", 0.9204, 0.6686, 0.6175], ["O", 0.3007, 0.8581, 0.7418], ["O", 0.2558, 0.5552, 0.4358], ["Al", 0.7488, 0.4578, 0.327], ["O", 0.7112, 0.8183, 0.5081], ["O", 0.4291, 0.2981, 0.508], ["Al", 0.738, 0.9392, 0.3132], ["O", 0.6549, 0.2698, 0.3204], ["O", 0.7596, 0.3921, 0.5841], ["O", 0.178, 0.7481, 0.2595], ["Al", 0.7496, 0.8113, 0.7007], ["O", 0.4142, 0.8409, 0.4128], ["O", 0.9946, 0.7678, 0.431], ["Al", 0.9451, 0.6675, 0.6859], ["O", 0.0858, 0.2344, 0.4338], ["Al", 0.0428, 0.1923, 0.7612], ["Al", 0.0919, 0.4251, 0.5692], ["O", 0.9428, 0.4784, 0.6653], ["O", 0.1976, 0.3977, 0.523], ["O", 0.4681, 0.9274, 0.6505], ["O", 0.666, 0.8012, 0.7591], ["Al", 0.2743, 0.7534, 0.5316], ["O", 0.2985, 0.266, 0.5875], ["O", 0.5748, 0.3517, 0.6481], ["O", 0.6614, 0.597, 0.5657], ["Al", 0.9592, 0.8875, 0.3751], ["Al", 0.5977, 0.6332, 0.79], ["O", 0.1973, 0.857, 0.5549], ["O", 0.407, 0.5278, 0.5922], ["O", 0.1471, 0.7662, 0.6607], ["O", 0.4899, 0.2958, 0.4102], ["O", 0.3577, 0.7217, 0.9063], ["Al", 0.7587, 0.2562, 0.5474], ["Al", 0.4867, 0.6854, 0.2675], ["O", 0.16, 0.1378, 0.7495], ["O", 0.6407, 0.7554, 0.3069], ["Al", 0.8034, 0.5665, 0.5727], ["Al", 0.6467, 0.0023, 0.6317], ["Al", 0.7078, 0.1498, 0.3411], ["O", 0.9042, 0.0056, 0.3433], ["Al", 0.0746, 0.713, 0.3126], ["Al", 0.7976, 0.1332, 0.713], ["O", 0.0717, 0.8734, 0.3261], ["Al", 0.0803, 0.0754, 0.4485], ["H", 0.8613, 0.1656, 0.2653], ["H", 0.3055, 0.7487, 0.2747], ["H", 0.5997, 0.7459, 0.1907], ["H", 0.1341, 0.705, 0.2291], ["H", 0.7862, 0.3492, 0.8215], ["H", 0.5313, 0.0574, 0.8451], ["H", 0.2094, 0.322, 0.8224], ["H", 0.3999, 0.809, 0.9237]]}, "structure_after_r2scan": {"lattice_angstrom": [[10.97, 0.0, 0.0], [-5.485, 9.5, 0.0], [0.0, 0.0, 27.325]], "sites_fractional": [["W", 0.0724, 0.6164, 0.0626], ["S", 0.7391, 0.2834, 0.0051], ["S", 0.7388, 0.2829, 0.12], ["W", 0.2391, 0.9498, 0.0629], ["S", 0.9059, 0.6162, 0.0051], ["S", 0.9059, 0.6164, 0.1201], ["W", 0.0722, 0.1162, 0.0627], ["S", 0.7387, 0.7827, 0.0052], ["S", 0.74, 0.7832, 0.1193], ["W", 0.2388, 0.4495, 0.0624], ["S", 0.9058, 0.1166, 0.0052], ["S", 0.9053, 0.1163, 0.1201], ["W", 0.4055, 0.7826, 0.0626], ["S", 0.0723, 0.4499, 0.0051], ["S", 0.0725, 0.4497, 0.12], ["W", 0.4057, 0.283, 0.0627], ["S", 0.0729, 0.9499, 0.0052], ["S", 0.0723, 0.9496, 0.1202], ["W", 0.5715, 0.6157, 0.0626], ["S", 0.239, 0.2826, 0.0052], ["S", 0.2389, 0.2831, 0.1201], ["W", 0.7387, 0.95, 0.0625], ["S", 0.4056, 0.6158, 0.0051], ["S", 0.4043, 0.6153, 0.1199], ["W", 0.5722, 0.1165, 0.0624], ["S", 0.2386, 0.7832, 0.0054], ["S", 0.2392, 0.7828, 0.1202], ["W", 0.739, 0.4499, 0.0626], ["S", 0.4052, 0.1161, 0.0052], ["S", 0.4061, 0.1166, 0.1201], ["W", 0.9064, 0.783, 0.0624], ["S", 0.5722, 0.4496, 0.0052], ["S", 0.5723, 0.4496, 0.1202], ["W", 0.9057, 0.2832, 0.0626], ["S", 0.5719, 0.9496, 0.0051], ["S", 0.5721, 0.9503, 0.1198], ["O", 0.3722, 0.2213, 0.3217], ["O", 0.7554, 0.2048, 0.6592], ["Ti", 0.0874, 0.8189, 0.4928], ["O", 0.6427, 0.8483, 0.5951], ["Al", 0.4571, 0.6109, 0.4307], ["O", 0.4896, 0.526, 0.746], ["Al", 0.4393, 0.7523, 0.8463], ["Al", 0.3126, 0.3974, 0.6293], ["O", 0.825, 0.4687, 0.3935], ["O", 0.4519, 0.1299, 0.5796], ["Al", 0.2574, 0.7125, 0.4176], ["O", 0.6409, 0.1599, 0.3999], ["O", 0.5881, 0.9124, 0.8329], ["Ti", 0.8319, 0.3242, 0.4261], ["Al", 0.1474, 0.4033, 0.4627], ["O", 0.7148, 0.5527, 0.4637], ["O", 0.6292, 0.7494, 0.4145], ["O", 0.6425, 0.6557, 0.6675], ["O", 0.786, 0.3756, 0.7897], ["O", 0.4031, 0.0253, 0.3463], ["O", 0.1583, 0.0559, 0.3907], ["O", 0.4548, 0.5367, 0.3733], ["O", 0.1912, 0.3684, 0.7962], ["O", 0.5179, 0.2832, 0.7426], ["O", 0.5741, 0.7822, 0.2124], ["Ti", 0.3434, 0.9278, 0.6795], ["Al", 0.2045, 0.6931, 0.7554], ["O", 0.7211, 0.3048, 0.4851], ["Al", 0.3405, 0.208, 0.7223], ["Al", 0.1157, 0.7306, 0.5992], ["O", 0.4764, 0.618, 0.8265], ["O", 0.6718, 0.1018, 0.7508], ["O", 0.6932, 0.0142, 0.4689], ["O", 0.2021, 0.7416, 0.4743], ["O", 0.6292, 0.9721, 0.3425], ["O", 0.4105, 0.51, 0.2729], ["O", 0.6301, 0.4961, 0.3271], ["Al", 0.4333, 0.8787, 0.3456], ["O", 0.887, 0.0896, 0.7736], ["O", 0.941, 0.6808, 0.5224], ["Ti", 0.3616, 0.1102, 0.5255], ["Al", 0.601, 0.6755, 0.608], ["Al", 0.6113, 0.2149, 0.7759], ["O", 0.0235, 0.6464, 0.7487], ["Al", 0.5191, 0.2196, 0.3573], ["O", 0.2195, 0.7345, 0.3577], ["Al", 0.0868, 0.4424, 0.6833], ["O", 0.1591, 0.4076, 0.6284], ["Al", 0.6652, 0.6489, 0.5037], ["O", 0.8255, 0.7231, 0.3729], ["Ti", 0.3701, 0.3963, 0.3241], ["O", 0.9185, 0.8045, 0.6991], ["Al", 0.8414, 0.5517, 0.7676], ["O", 0.752, 0.614, 0.7996], ["O", 0.1737, 0.6209, 0.5687], ["O", 0.1821, 0.3127, 0.3343], ["O", 0.342, 0.0989, 0.6726], ["O", 0.9356, 0.5773, 0.3044], ["O", 0.3792, 0.3488, 0.6777], ["O", 0.4654, 0.8197, 0.5176], ["Al", 0.6442, 0.6485, 0.355], ["O", 0.8926, 0.2398, 0.3732], ["Al", 0.0318, 0.1992, 0.3671], ["O", 0.7749, 0.9845, 0.677], ["O", 0.956, 0.3199, 0.5439], ["Al", 0.5469, 0.0161, 0.4429], ["Al", 0.8525, 0.6283, 0.4196], ["O", 0.0003, 0.4199, 0.4514], ["O", 0.4182, 0.7744, 0.2926], ["O", 0.0068, 0.2787, 0.7127], ["Al", 0.432, 0.2319, 0.6262], ["O", 0.7728, 0.5111, 0.706], ["Al", 0.5919, 0.3568, 0.4641], ["O", 0.5427, 0.1534, 0.8326], ["Al", 0.579, 0.4676, 0.6994], ["Al", 0.7727, 0.3771, 0.6522], ["Al", 0.6419, 0.9199, 0.5352], ["O", 0.9254, 0.9624, 0.4324], ["O", 0.1604, 0.0251, 0.496], ["O", 0.2919, 0.6682, 0.8043], ["Al", 0.7031, 0.9727, 0.7851], ["Al", 0.3398, 0.5418, 0.7753], ["O", 0.4408, 0.0573, 0.4804], ["Al", 0.2511, 0.0431, 0.3398], ["Al", 0.7509, 0.9003, 0.4476], ["O", 0.7959, 0.1102, 0.2816], ["Al", 0.387, 0.4189, 0.5366], ["O", 0.2275, 0.5588, 0.722], ["O", 0.6956, 0.0865, 0.5661], ["O", 0.4843, 0.5559, 0.489], ["O", 0.9418, 0.6784, 0.6159], ["O", 0.3223, 0.871, 0.7403], ["O", 0.2777, 0.5657, 0.4342], ["Al", 0.7714, 0.4675, 0.3256], ["O", 0.7325, 0.8286, 0.5064], ["O", 0.4521, 0.3094, 0.507], ["Al", 0.7584, 0.9478, 0.312], ["O", 0.6764, 0.2796, 0.3189], ["O", 0.7811, 0.4028, 0.5823], ["O", 0.2042, 0.762, 0.2589], ["Al", 0.7723, 0.8233, 0.6993], ["O", 0.4356, 0.8524, 0.4116], ["O", 0.0187, 0.7788, 0.4296], ["Al", 0.9653, 0.6777, 0.6846], ["O", 0.1071, 0.2446, 0.4322], ["Al", 0.0656, 0.2063, 0.7607], ["Al", 0.1139, 0.4348, 0.568], ["O", 0.9649, 0.4898, 0.6637], ["O", 0.2195, 0.4078, 0.5215], ["O", 0.4908, 0.9398, 0.6493], ["O", 0.6883, 0.8149, 0.7574], ["Al", 0.2966, 0.7636, 0.5301], ["O", 0.322, 0.2781, 0.5866], ["O", 0.5983, 0.3642, 0.6465], ["O", 0.6827, 0.608, 0.5644], ["Al", 0.9812, 0.8977, 0.3737], ["Al", 0.6187, 0.6477, 0.7888], ["O", 0.2183, 0.8658, 0.5536], ["O", 0.4295, 0.5394, 0.591], ["O", 0.1692, 0.7775, 0.6593], ["O", 0.511, 0.3048, 0.409], ["O", 0.377, 0.7461, 0.9046], ["Al", 0.7805, 0.2668, 0.546], ["Al", 0.509, 0.6931, 0.266], ["O", 0.1827, 0.1511, 0.7487], ["O", 0.662, 0.7641, 0.3056], ["Al", 0.8243, 0.577, 0.5712], ["Al", 0.6692, 0.0135, 0.6302], ["Al", 0.7289, 0.1592, 0.3393], ["O", 0.9255, 0.0152, 0.3417], ["Al", 0.0973, 0.7236, 0.3111], ["Al", 0.8215, 0.1457, 0.7109], ["O", 0.0935, 0.8835, 0.3248], ["Al", 0.1022, 0.0859, 0.4471], ["H", 0.8727, 0.1702, 0.2604], ["H", 0.3302, 0.7589, 0.2735], ["H", 0.627, 0.7588, 0.19], ["H", 0.1685, 0.7392, 0.2262], ["H", 0.7964, 0.3662, 0.8244], ["H", 0.5397, 0.0665, 0.8417], ["H", 0.2225, 0.3415, 0.8251], ["H", 0.4373, 0.8258, 0.9246]]}, "definitions": "The barrier for holes is the channel's valence edge less the insulator's, and that for electrons is the insulator's conduction edge less the channel's. By our own rule, the glass's valence edge passes over one filled level for every 20 anions, which in oxides usually puts it 0.2 to 0.7 eV under the highest, and with nitrogen can put it further. Its conduction edge passes over up to as many empty levels that are spread over fewer than ten atoms.", "run_times": ["r²SCAN and HSE06 on the channel in our DFT code, 2 runs (3 to 12 atoms): 22 to 28 s each on 16 vCPUs (AMD EPYC, Intel Xeon).", "melt, quench and vibrations of the glass with PET-MAD, 6 runs (125 atoms): 1,057 to 2,979 s each on 4 vCPUs (AMD EPYC, Intel Xeon).", "r²SCAN relaxation of the glass in our DFT code, 6 runs (125 atoms): 115 to 722 s each on 16 vCPUs (AMD EPYC, Intel Xeon).", "levels of the glass in our DFT code, once with HSE06 and twice with dielectric-dependent PBE0, 6 runs (125 atoms): 191 to 329 s each on 16 vCPUs (AMD EPYC).", "melt and quench of the film with PET-MAD, 16 runs (142 atoms): 2,288 to 2,883 s each on 4 vCPUs (AMD EPYC).", "relaxation of the sheet on the film with PET-MAD and D3, 16 runs (178 atoms): 428 to 734 s each on 4 vCPUs (AMD EPYC).", "r²SCAN+rVV10 relaxation of the stack in our DFT code, 16 runs (178 atoms): 55 to 167 s each on 16 vCPUs (AMD EPYC, Intel Xeon)."]}